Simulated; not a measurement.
{"formula": "Zn2Si2SbAs3", "space_group": "C2", "property": "second-order optical susceptibility", "method": {"name": "r²SCAN perturbation theory to third order, for the electrons at low frequency with the ions held", "program": "The DFT code, with our own scripts for the figures over directions", "known_error": "In our tests on CdTe, ZnGeP₂, GaAs and ZnO, whose gaps in r²SCAN are under 1.5 eV, the largest entries were 1.2, 1.2, 1.35 and 3.2 times those measured with infrared light (ZnO's by Zu et al., arXiv:2304.14532), and a smaller entry was far rougher."}, "notes": ["The response has local fields but no excitons, and keeps r²SCAN's own gap, which is about 1.0 eV on its k-mesh, though a mesh can miss the band edges.", "d is half of χ⁽²⁾, in Voigt's notation with x along a, y along b and z normal to both. Symmetry, and Kleinman's at low frequency, gives the entries that aren't listed, and all change sign in the inverted crystal.", "A powder's d is Kurtz and Perry's root mean square over orientations, which ignores phase matching. The largest d is a size, without its sign.", "The values leave out spin–orbit coupling."], "caution": "The crystal's structure or ground state is in some doubt; see the notes after the results.", "structure": {"cell": {"a": 12.498, "b": 5.71, "c": 5.738, "beta": 116.67}, "sites": [["Zn", "4c", 0.1306, 0, 0.8673], ["Si", "4c", 0.1291, 0.5255, 0.3906], ["Sb", "2a", 0, 0.2702, 0], ["As", "2b", 0, 0.755, 0.5], ["As", "4c", 0.2499, 0.2658, 0.7359]], "relaxed_in": "r²SCAN", "starting_structure": "a calculated one, made by putting other elements into a structure from the Materials Project or the Crystallography Open Database and relaxing it with the learned potential PET-OMat"}, "values": {"powder_d_pm_per_V": 98.8, "largest_d_with_pump_and_harmonic_polarised_alike_pm_per_V": 140, "light_polarised_for_that_d": "at θ = 41° from z and φ = 64° from x", "d_pm_per_V": {"d23": -90.2, "d16": 86.0, "d14": -76.3, "d22": -14.3}, "refractive_indices_for_light_polarised": {"at θ = 0° from z and φ = 180° from x": 3.417, "along b": 3.466, "along a": 3.531}, "miller_ratio_pm_per_V": 0.073}, "ground_state": {"method": "r²SCAN", "program": "dft", "energy_above_hull_meV_per_atom": 32, "magnetic_order": "none"}, "notes_on_the_results": {"notes": ["Miller's ratio is the powder's d over the cube of the mean linear susceptibility. The run bounds its own numerical error at 0.11 pm/V in an entry of d.", "The remaining notes are on the crystal's structure and ground state.", "Without spin–orbit coupling, a narrow gap in r²SCAN of a compound of Sb, Te, Hg or Tl can be too wide as well as too narrow."]}, "run_times": {"this_property": ["r²SCAN DFPT Raman tensors and χ⁽²⁾ with their ground state (8 atoms, 4×4×4 k-mesh, 10×10×10 k-mesh for the density and further k-points of its own for the field's response): 15 min on 16 vCPUs (AMD EPYC)."]}}